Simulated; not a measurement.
{"formula": "HgZnNiF6", "space_group": "P-31c", "property": "magnetic ordering temperature, exchange couplings and magnons", "method": {"name": "r²SCAN+U (U = 2.4 eV on Ni) fit to collinear orders' energies, with a classical Monte Carlo", "program": "The DFT code and UppASD 6.0.2", "known_error": "On oxides and fluorides with a U it was mostly too low, and came within a quarter of the measured ordering temperature for 7 of 9 in our first test but only 1 of 11 in a second, where it gave 0.1 to 2 times the measured one, and it was far too high for a ferromagnetic iodide."}, "notes": ["These values belong to the calculated collinear order, which may well not be the real one, and another order would have others.", "The couplings are from the energies of collinear orders, with the relaxed crystal held. 10 runs were made, in cells of up to 36 atoms. The k-meshes have 24 to 48 points.", "The model leaves out anisotropy, which can hold a collinear order against a small gain.", "The Curie–Weiss temperature is much rougher than an ordering temperature, and can have the wrong sign where couplings compete.", "A coupling's neighbours are the number of such pairs that an atom of its first site has, on average.", "With the same couplings, quantum spins S would have mean-field and Curie–Weiss temperatures (S + 1)/S times as large as these classical ones.", "With a U the couplings and magnons may still be too strong. Classical spins order too low, which can hide that in the temperature.", "The values leave out spin–orbit coupling.", "The remaining notes are on the crystal's structure and ground state.", "In our tests on five chlorides and bromides, the gap in r²SCAN with a U was up to 1.5 eV too narrow. We have tested no fluoride, whose gap may be several eV too narrow.", "r²SCAN+U can choose the wrong magnetic order, or give one to a crystal that really has none."], "caution": "Some of these results are doubtful; see the notes after them.", "structure": {"cell": {"a": 5.277, "c": 9.729}, "sites": [["Hg", "2b", 0, 0, 0], ["Zn", "2c", "1/3", "2/3", 0.25], ["Ni", "2d", "2/3", "1/3", 0.25], ["F", "12i", 0.0032, 0.3599, 0.6384]], "relaxed_in": "r²SCAN+U (U = 2.4 eV on Ni)", "starting_structure": "a calculated one from the Alexandria database"}, "values": {"neel_temperature_K": null, "mean_field_temperature_K": null, "curie_weiss_temperature_K": -1.9, "model_keeps_the_order": false, "magnon_bandwidth_meV": null, "mean_spins_with_what_they_induce_μB": {"Ni": 2.0}, "chief_couplings": [{"pair": "Ni–Ni", "distance_Å": 5.28, "neighbours": 6, "spins": "parallel", "J_meV": -0.02}, {"pair": "Ni–Ni", "distance_Å": 5.74, "neighbours": 6, "spins": "opposed", "J_meV": -0.06}, {"pair": "Ni–Ni", "distance_Å": 7.8, "neighbours": 6, "spins": "opposed", "J_meV": 0.01}]}, "ground_state": {"method": "r²SCAN+U", "program": "dft", "energy_above_hull_meV_per_atom": 22, "magnetic_order": "antiferromagnetic", "kind_of_order_is_decided_in_this_method": false}, "notes_on_the_results": {"notes": ["They are fitted to E = −Σ J e·e over pairs of unit vectors, so a positive J favours parallel spins. There are 3 couplings, out to 7.8 Å, which take in those of longer bonds. The fit misses the energies by 0.00 meV per spin, where those energies span 0.36 meV per spin.", "All of one atom's couplings add up to: Ni +0.18 meV. In such a sum each counts as positive where it favours this order. In the model, parallel spins lie 0.33 meV per spin above this order, with the structure held.", "Cooled in UppASD, the model ends in a spiral or canted state, 0.03 meV per spin below this order. That gain is 24.9% of the cooled state's energy. In that state the Ni–Ni pairs at 5.28 Å that are parallel in this order have a mean cosine of −0.07, and the Ni–Ni pairs at 5.74 Å that are opposed in this order have a mean cosine of −0.53.", "In a classical Monte Carlo (UppASD) the cooled state orders at 0.35 K, against 0.94 K in mean field. Since that state isn't the collinear order that was calculated, neither of its temperatures is given as a value.", "The remaining notes are on the crystal's structure and ground state.", "The magnetic order is undecided, since the lowest states are too close to rank with confidence.", "The gap depends on the order: in r²SCAN+U and on the same k-points, another state, with a net moment of 2.0 μB per formula unit, has a gap that is 0.05 eV narrower."]}, "run_times": {"this_property": ["r²SCAN+U single point, 2 runs (18 atoms, 48 k-points, spin-polarised): 26 to 27 s each on 4 vCPUs (Intel Xeon).", "r²SCAN+U single point, 8 runs (36 atoms, spin-polarised): from 8 s to 67 s (both of those: 24 k-points) on 16 vCPUs, summing to 2.9 min.", "UppASD, classical Heisenberg Monte Carlo temperature scan with the model's ground state (2 spins and 18 couplings per cell, supercells of some thousands of spins): 63 s on 16 vCPUs (AMD EPYC).", "Together these used 67 vCPU-minutes."]}}